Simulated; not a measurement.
{"material": "amorphous SiO₂/largely crystalline HfO₂ with an oxide layer of 50% Dy and 50% Zr, at 10.9×10¹⁴ cations/cm²", "family": "thinner and thicker dipole layers between amorphous silica and largely crystalline hafnia", "design": {"dopant": "Dy", "codopant": "Zr", "share": 50, "cations": 12}, "added_cations_1e14_per_cm2": {"Dy": 5.44, "Zr": 5.44}, "method": "Learned potentials made this structure. NEP89 quenched the two films, and PET-MAD relaxed them, and then, with every mass set to 25 u, melted the middle of the stack at 5000 K, held it at 3200 K for 4.5 ps, cooled it to 1400 K in 9 ps and then to 100 K, and relaxed it. r²SCAN in our DFT code at 500 eV (PAW, Γ point, dipole correction) then relaxed it for up to 12 steps, towards 0.12 eV/Å. Atoms tagged 0 stayed where the potentials put them, and those tagged 2 moved as one body. The undoped stacks' and crystalline oxides' values were calculated beforehand in our DFT code, with the same PAW files. A threshold shift is the vacuum step of a blank, which is the same stack with a layer of HfO₂, less this stack's. The learned potential is poor for open 4f shells, so it melted Y in place of Dy, and only the DFT relaxation tells the two apart. There Dy is trivalent, with its 4f electrons held in the core, so their levels are left out of the gap. The blank's layer has as many cations as this one. What HSE06 adds to the blank is taken from a blank with eight. No cell was tested for whether bonds still join the silica to the hafnia.", "check_against_measurements": "At this dose the method failed its check. With La, Al and Y, mean shifts from the blank were 0.37 V off, where predicting no shift gives 0.29, though the three came out in the measured order. From the stack with no layer, which wasn't the check's zero, they were 0.20 V off. The measured values were interpolated or scaled from other doses, and the other elements and quantities are unchecked at this one. Measured with Dy alone, in other stacks: about −0.25 V from a 1 nm cap, of which an unknown share reached the interface (Van Elshocht et al., Journal of Vacuum Science and Technology B 27, 209, 2009). No measured shift was compared for Zr.", "limits": "There is no silicon channel, gate metal or fixed charge, and the layer was put at the interface by hand. The potentials have no explicit long-range electrostatics. PET-MAD's energies favour large dipoles more than r²SCAN's do, so it probably exaggerates differences between layers. The slab's free faces can set its gap. The melt's height is fixed by an assumed volume for each oxide, which the added thickness mostly repeats.", "note": "This is one small glass. Its step scatters from glass to glass by 0.6 to 1.2 V, depending on the layer, so only the mean of many is a prediction. A state's shares are as our DFT code divides it among the atoms, and another division would give other shares.", "caution": "Some of these results are doubtful; see the notes after them.", "zero_of_the_shifts": "The blank only adds HfO₂ to HfO₂, which should shift nothing, yet its vacuum step lies 0.41 ± 0.05 V from that of the stack with no layer, for an unknown cause. So the zero of these shifts is unsure by about that much, and those from the blank were mostly more negative than the measured ones. This layer's mean shift is negative from the blank and positive from the stack with no layer, so the calculation doesn't show which way it moves a threshold.", "threshold_shift_of_all_cells_V": {"mean": -0.297, "standard_error": 0.068, "cells": 128, "mean_from_the_stack_with_no_layer": 0.113}, "r2SCAN": {"vacuum_step_hafnia_less_silica_eV": -0.822, "slab_gap_eV": 4.297, "highest_filled_state_shares": {"O": 0.95, "Si": 0.0, "Hf": 0.03, "Dy": 0.01, "Zr": 0.01}, "lowest_empty_state_shares": {"O": 0.51, "Si": 0.03, "Hf": 0.05, "Dy": 0.18, "Zr": 0.24}, "threshold_shift_V": -0.834, "largest_force_left_eV_per_angstrom": 0.106, "dopants": {"Dy": {"effective_coordination_number": 4.89, "oxygen_bond_angstrom": 2.221, "share_of_its_oxygens_on_Si": 0.22, "share_of_its_oxygens_on_Hf": 0.56}, "Zr": {"effective_coordination_number": 5.18, "oxygen_bond_angstrom": 2.077, "share_of_its_oxygens_on_Si": 0.27, "share_of_its_oxygens_on_Hf": 0.54}}, "Si_O_Si_bridges": 42, "oxygens_on_one_Si": 12, "O_O_bonds": 0}, "structure_from_the_learned_potentials": {"cell_angstrom": [10.5, 10.5, 30.0], "elements": "O Si O O Si O O O O O O O Si Si O O Si Si O O Si O O O O O O Si Si O Si Si O Si Si Si O Si O O O Si Si O O O O O Si Si O O Si Si O O O O O O Si O O O O Si O O O O Si O O O O Hf O O Hf O O O O O O O Hf O O O O O O Hf O O O O Hf O O O Hf Hf O O Hf Hf O O O O O O O O Hf O Hf O Hf Hf O Hf O Hf O Hf O Hf Hf O Hf O O Hf O Hf Hf O O Hf O Hf O O Dy Zr O Zr Zr O O Dy O O Zr Dy O O O Dy O O Zr Dy O O O O O O O Zr Dy O O", "tags": "111010100010011100000100100111111011000101011111000100100001010010110010122222112211112221212122112212111122211111121222122221212111212122211211111111111111111111111111111111111", "positions_angstrom": [[1.914, 4.295, 14.261], [0.771, 4.953, 13.265], [0.001, 1.687, 10.641], [10.174, 3.996, 5.01], [7.243, 2.591, 13.188], [6.128, 1.006, 5.488], [8.806, 10.269, 11.474], [4.032, 7.667, 8.111], [0.287, 7.834, 7.326], [8.171, 8.088, 7.676], [5.56, 1.44, 9.895], [9.475, 1.37, 5.402], [5.433, 10.312, 6.382], [3.255, 4.323, 9.383], [9.65, 8.544, 9.709], [0.865, 6.74, 15.477], [9.619, 8.668, 8.076], [2.504, 10.096, 6.644], [2.319, 4.42, 5.389], [2.261, 8.677, 5.842], [0.765, 8.012, 5.782], [6.823, 6.996, 9.679], [1.303, 0.606, 6.271], [10.314, 9.224, 5.171], [5.046, 7.355, 11.69], [5.412, 8.695, 6.065], [7.575, 3.194, 5.312], [3.558, 4.395, 14.284], [4.878, 0.324, 10.89], [4.637, 4.015, 10.231], [6.51, 6.888, 11.245], [8.862, 1.292, 10.833], [10.139, 4.115, 9.614], [4.936, 7.294, 6.807], [5.291, 4.212, 11.708], [0.646, 3.256, 10.536], [6.409, 2.52, 7.614], [6.594, 1.3, 8.676], [6.242, 6.45, 7.254], [2.095, 3.209, 9.804], [8.523, 5.543, 8.234], [9.112, 8.659, 11.251], [10.264, 0.127, 6.055], [8.082, 1.287, 9.403], [9.888, 5.326, 13.978], [10.293, 8.272, 12.23], [6.52, 5.304, 11.648], [3.402, 0.786, 11.349], [9.132, 2.937, 5.719], [0.816, 5.0, 5.642], [6.099, 10.469, 7.865], [2.786, 5.725, 10.031], [6.217, 2.586, 5.989], [9.75, 4.507, 8.108], [0.66, 3.899, 12.012], [9.269, 3.171, 7.323], [0.504, 5.069, 7.24], [4.152, 6.164, 5.931], [0.719, 6.55, 5.078], [4.686, 9.524, 9.873], [3.755, 4.588, 6.162], [4.084, 4.78, 12.739], [2.544, 9.824, 8.236], [3.454, 4.271, 7.725], [2.422, 8.378, 10.271], [7.463, 6.754, 8.247], [5.871, 10.405, 12.061], [8.325, 2.288, 11.966], [3.888, 0.28, 6.242], [4.923, 3.544, 5.663], [3.478, 8.821, 9.11], [9.679, 10.195, 7.518], [3.755, 2.254, 19.104], [2.754, 2.428, 22.97], [0.028, 2.42, 23.164], [4.158, 7.669, 23.46], [2.786, 0.671, 24.921], [8.038, 0.672, 24.921], [8.304, 9.498, 17.176], [8.89, 0.645, 21.161], [0.022, 5.916, 23.169], [8.032, 4.171, 24.935], [6.212, 7.894, 17.818], [7.048, 4.452, 20.211], [1.914, 1.221, 16.525], [0.705, 10.388, 13.458], [9.405, 4.167, 23.46], [2.782, 4.168, 24.93], [0.347, 0.665, 24.979], [1.478, 7.614, 20.683], [2.745, 5.914, 22.973], [9.063, 9.299, 19.258], [7.995, 5.914, 22.974], [5.2, 7.842, 19.582], [8.004, 2.43, 22.974], [0.028, 9.415, 23.161], [5.398, 3.379, 17.329], [1.22, 0.554, 21.014], [1.496, 2.419, 24.552], [8.034, 7.667, 24.925], [9.294, 7.709, 21.311], [5.593, 7.674, 24.99], [5.323, 0.608, 18.952], [10.302, 0.731, 19.392], [1.58, 4.329, 20.46], [3.968, 7.776, 21.331], [4.158, 4.171, 23.459], [6.746, 2.422, 24.557], [5.274, 9.419, 23.168], [7.527, 3.849, 14.127], [1.191, 2.138, 19.117], [6.869, 0.268, 17.742], [9.523, 5.879, 19.379], [3.934, 4.132, 21.333], [4.24, 0.554, 17.158], [0.343, 7.668, 24.985], [2.333, 6.152, 16.624], [5.598, 0.671, 24.982], [9.41, 7.665, 23.457], [5.591, 4.171, 24.988], [7.906, 9.234, 20.913], [4.164, 0.672, 23.456], [2.782, 7.667, 24.927], [6.742, 5.92, 24.56], [5.279, 2.423, 23.167], [7.988, 2.615, 20.791], [5.271, 5.922, 23.174], [2.529, 9.492, 20.812], [2.752, 9.418, 22.972], [2.714, 5.92, 20.829], [8.251, 5.861, 20.887], [2.297, 4.17, 17.198], [1.494, 9.415, 24.552], [6.136, 9.693, 20.188], [8.004, 9.418, 22.972], [2.485, 2.314, 20.732], [0.34, 4.166, 24.986], [9.415, 0.667, 23.454], [6.744, 9.419, 24.554], [3.786, 0.66, 21.272], [6.252, 2.017, 20.05], [1.49, 5.915, 24.556], [9.246, 4.14, 21.439], [3.473, 2.511, 16.862], [2.619, 8.609, 12.869], [1.347, 9.286, 15.755], [7.13, 9.795, 13.616], [9.258, 6.029, 15.852], [4.046, 3.039, 14.973], [1.016, 8.317, 13.938], [2.633, 9.789, 17.247], [6.839, 7.343, 20.64], [7.738, 7.898, 11.815], [0.306, 4.101, 18.634], [3.833, 9.417, 19.149], [9.335, 7.614, 17.24], [3.078, 6.962, 11.611], [1.643, 10.248, 11.537], [9.37, 4.324, 16.765], [7.272, 1.366, 14.256], [1.526, 6.322, 12.786], [5.132, 3.985, 19.444], [6.026, 8.473, 14.906], [7.179, 5.831, 15.975], [10.469, 7.642, 19.189], [0.134, 0.599, 15.405], [1.26, 9.568, 18.835], [3.974, 5.687, 15.251], [5.84, 2.863, 12.369], [9.161, 2.465, 19.224], [1.314, 6.392, 18.306], [3.529, 7.811, 16.8], [8.807, 9.619, 15.236], [5.532, 7.13, 16.092], [7.224, 3.508, 16.165], [4.156, 6.059, 19.335], [9.717, 0.422, 17.41]]}, "structure_after_r2SCAN": {"cell_angstrom": [10.5, 10.5, 30.0], "elements": "O Si O O Si O O O O O O O Si Si O O Si Si O O Si O O O O O O Si Si O Si Si O Si Si Si O Si O O O Si Si O O O O O Si Si O O Si Si O O O O O O Si O O O O Si O O O O Si O O O O Hf O O Hf O O O O O O O Hf O O O O O O Hf O O O O Hf O O O Hf Hf O O Hf Hf O O O O O O O O Hf O Hf O Hf Hf O Hf O Hf O Hf O Hf Hf O Hf O O Hf O Hf Hf O O Hf O Hf O O Dy Zr O Zr Zr O O Dy O O Zr Dy O O O Dy O O Zr Dy O O O O O O O Zr Dy O O", "tags": "111010100010011100000100100111111011000101011111000100100001010010110010122222112211112221212122112212111122211111121222122221212111212122211211111111111111111111111111111111111", "positions_angstrom": [[2.009, 4.176, 14.137], [0.857, 4.834, 13.166], [0.025, 1.607, 10.535], [10.174, 3.996, 5.01], [7.281, 2.588, 13.084], [6.128, 1.006, 5.488], [8.844, 10.213, 11.455], [4.032, 7.667, 8.111], [0.287, 7.834, 7.326], [8.171, 8.088, 7.676], [5.531, 1.45, 9.862], [9.475, 1.37, 5.402], [5.433, 10.312, 6.382], [3.26, 4.273, 9.352], [9.684, 8.531, 9.696], [1.018, 6.55, 15.4], [9.619, 8.668, 8.076], [2.504, 10.096, 6.644], [2.319, 4.42, 5.389], [2.261, 8.677, 5.842], [0.765, 8.012, 5.782], [6.82, 7.042, 9.662], [1.303, 0.606, 6.271], [10.314, 9.224, 5.171], [5.073, 7.322, 11.661], [5.412, 8.695, 6.065], [7.575, 3.194, 5.312], [3.651, 4.254, 14.115], [4.882, 0.339, 10.881], [4.691, 4.003, 10.116], [6.538, 6.872, 11.226], [8.904, 1.224, 10.786], [10.169, 4.084, 9.598], [4.936, 7.294, 6.807], [5.354, 4.181, 11.581], [0.682, 3.167, 10.458], [6.409, 2.52, 7.614], [6.594, 1.3, 8.676], [6.242, 6.45, 7.254], [2.13, 3.12, 9.73], [8.523, 5.543, 8.234], [9.142, 8.6, 11.233], [10.264, 0.127, 6.055], [8.078, 1.237, 9.388], [9.962, 5.215, 13.84], [10.301, 8.121, 12.181], [6.577, 5.275, 11.551], [3.429, 0.794, 11.397], [9.132, 2.937, 5.719], [0.816, 5.0, 5.642], [6.099, 10.469, 7.865], [2.755, 5.651, 9.999], [6.217, 2.586, 5.989], [9.75, 4.507, 8.108], [0.723, 3.746, 11.954], [9.269, 3.171, 7.323], [0.504, 5.069, 7.24], [4.152, 6.164, 5.931], [0.719, 6.55, 5.078], [4.655, 9.535, 9.876], [3.755, 4.588, 6.162], [4.128, 4.723, 12.584], [2.544, 9.824, 8.236], [3.454, 4.271, 7.725], [2.425, 8.298, 10.222], [7.463, 6.754, 8.247], [5.938, 10.425, 11.993], [8.401, 2.228, 11.923], [3.888, 0.28, 6.242], [4.923, 3.544, 5.663], [3.473, 8.81, 9.099], [9.679, 10.195, 7.518], [3.932, 2.06, 18.79], [2.928, 2.231, 22.615], [0.202, 2.223, 22.81], [4.332, 7.472, 23.105], [2.96, 0.474, 24.566], [8.211, 0.475, 24.566], [8.456, 9.329, 16.932], [9.07, 0.454, 20.84], [0.196, 5.719, 22.814], [8.206, 3.974, 24.581], [6.413, 7.828, 17.51], [7.257, 4.255, 19.795], [2.09, 1.041, 16.295], [0.741, 10.252, 13.294], [9.578, 3.97, 23.105], [2.956, 3.971, 24.576], [0.521, 0.468, 24.625], [1.628, 7.466, 20.476], [2.919, 5.717, 22.618], [9.236, 9.119, 18.968], [8.169, 5.717, 22.62], [5.374, 7.674, 19.263], [8.178, 2.233, 22.62], [0.202, 9.218, 22.806], [5.559, 3.144, 17.03], [1.403, 0.367, 20.739], [1.669, 2.222, 24.198], [8.208, 7.47, 24.571], [9.474, 7.506, 20.948], [5.767, 7.477, 24.635], [5.485, 0.444, 18.66], [10.486, 0.542, 19.126], [1.735, 4.113, 20.212], [4.148, 7.562, 20.972], [4.332, 3.974, 23.105], [6.92, 2.225, 24.202], [5.448, 9.222, 22.813], [7.556, 3.872, 13.976], [1.375, 1.939, 18.836], [7.061, 0.164, 17.445], [9.693, 5.696, 19.022], [4.109, 3.96, 20.969], [4.432, 0.361, 16.842], [0.517, 7.471, 24.63], [2.517, 5.972, 16.49], [5.772, 0.474, 24.628], [9.584, 7.468, 23.102], [5.764, 3.974, 24.634], [8.06, 9.037, 20.584], [4.337, 0.476, 23.101], [2.956, 7.47, 24.572], [6.916, 5.723, 24.205], [5.453, 2.226, 22.812], [8.158, 2.421, 20.449], [5.445, 5.725, 22.819], [2.697, 9.312, 20.498], [2.926, 9.221, 22.617], [2.848, 5.75, 20.415], [8.42, 5.653, 20.524], [2.466, 3.969, 16.995], [1.668, 9.218, 24.197], [6.304, 9.517, 19.874], [8.178, 9.221, 22.618], [2.672, 2.141, 20.426], [0.514, 3.969, 24.631], [9.588, 0.47, 23.1], [6.918, 9.222, 24.199], [3.986, 0.468, 20.93], [6.405, 1.851, 19.752], [1.664, 5.718, 24.202], [9.418, 3.949, 21.08], [3.639, 2.316, 16.59], [2.65, 8.504, 12.79], [1.426, 9.153, 15.573], [7.21, 9.781, 13.533], [9.331, 5.811, 15.712], [4.148, 2.859, 14.689], [1.041, 8.153, 13.848], [2.822, 9.608, 16.983], [7.018, 7.158, 20.295], [7.757, 7.869, 11.799], [0.476, 3.882, 18.377], [4.003, 9.248, 18.836], [9.494, 7.456, 16.984], [3.125, 6.88, 11.556], [1.71, 10.154, 11.452], [9.536, 4.061, 16.532], [7.289, 1.409, 14.224], [1.574, 6.214, 12.688], [5.311, 3.81, 19.111], [6.246, 8.209, 14.609], [7.297, 5.61, 15.925], [10.643, 7.47, 18.974], [0.295, 0.519, 15.22], [1.432, 9.357, 18.578], [4.117, 5.502, 15.095], [5.912, 2.826, 12.218], [9.341, 2.26, 18.902], [1.618, 6.175, 18.259], [3.69, 7.662, 16.551], [8.931, 9.541, 15.0], [5.709, 6.925, 15.858], [7.421, 3.17, 15.972], [4.348, 5.885, 18.936], [9.885, 0.239, 17.168]]}, "notes_on_the_results": {"known_limit": "Where our DFT code holds a lanthanide's 4f shell in the core, it uses pslibrary's PAW files with an added f projector. That projector was set by agreement with VASP, so a repeat in VASP isn't wholly independent. "}, "run_times": ["melt and quench of 2 cells with the learned potential PET-MAD, 64 runs (177 atoms): 2,281 to 5,021 s each on 4 vCPUs (AMD EPYC, Intel Xeon).", "r²SCAN relaxation in our DFT code, 128 runs (177 atoms): 111 to 1,542 s each on 16 vCPUs (AMD EPYC, Intel Xeon).", "HSE06 single point in our DFT code, 4 runs (177 atoms): 526 to 774 s each on 16 vCPUs (AMD EPYC)."]}